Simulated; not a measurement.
{"formula": "W2RhPt", "space_group": "P4/mmm", "property": "electric field gradients and quadrupole couplings", "method": {"name": "r²SCAN", "program": "dft", "known_error": "These runs use's own PAW data, which differ from the ground state's."}, "notes": ["The gradients are for atoms at rest. Vzz is the tensor's principal value of largest size.", "Spin–orbit coupling is left out, which can move the gradients at and beside W and Pt. In our tests it moved some heavy elements' by next to nothing, and Bi's in Bi₂Se₃ by over half.", "We haven't compared a gradient at W and Pt with measurement, so the known error doesn't cover it."], "caution": "Some of these results are doubtful; see the notes after them.", "structure": {"cell": {"a": 3.845, "c": 4.04}, "sites": [["W", "2e", 0, 0.5, 0.5], ["Rh", "1a", 0, 0, 0], ["Pt", "1c", 0.5, 0.5, 0]], "relaxed_in": "r²SCAN", "starting_structure": "a calculated one from the Alexandria database"}, "values": {"sites": {"W": {"Vzz_1e21_V_per_m2": 4.73, "asymmetry": 0.09}, "Rh": {"Vzz_1e21_V_per_m2": -4.87, "asymmetry": 0.0}, "Pt": {"Vzz_1e21_V_per_m2": -10.2, "asymmetry": 0.0, "Vzz_axis": "along c"}}}, "ground_state": {"method": "r²SCAN", "program": "dft", "energy_above_hull_meV_per_atom": 34, "magnetic_order": "none"}, "notes_on_the_results": {"notes": ["By Löwdin's projections in the DFT code, Pt's d orbitals hold 8.76 electrons, and dxy + dx²−y² − (dxz + dyz)/2 − dz² is +0.02, with z along the axis of Vzz. These counts move charge from anions to cations, so they compare only between sites with like neighbours, and to about 0.03 electron. A positive imbalance makes Vzz more positive, but uneven p orbitals, which aren't counted, often outweigh it.", "The gradient at Pt is what is left of large parts that cancel.", "At W and Rh, a coarser mesh of k-points may change the gradient by up to a quarter, or by 0.04 × 10²¹ V/m² where it is small.", "The remaining notes are on the crystal's structure and ground state.", "Another structure of this formula, one from Alexandria in space group Pmm2, lies 20 meV per atom below the crystal."]}, "run_times": {"this_property": ["r²SCAN single point with electric field gradients (4 atoms, 16,758 k-points): 99 s on 4 vCPUs (Intel Xeon).", "r²SCAN single point with electric field gradients on a coarser k-mesh as a check (4 atoms, 6,300 k-points): 34 s on 4 vCPUs (Intel Xeon).", "r²SCAN single point (4 atoms, 3,528 k-points): 28 s on 4 vCPUs (Intel Xeon).", "Together these used 11 vCPU-minutes."]}}